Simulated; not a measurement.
{"step": "Al(C2H5)2* + RuCl4* → Al(C2H5)2Cl* + RuCl3*", "face": "RuAl(100)", "about": "Part of a network of reactions for the thermal atomic layer deposition of RuAl on itself. The slab was cut from the crystal at rev-vdW-DF2's lattice (a = 2.993 Å), and is 8.8 Å thick, with its lowest 57% of atoms held and Al outermost. In rev-vdW-DF2 it had the lowest surface energy of 8 endings of 5 low-index faces that aren't polar, each in its smallest cell, at chemical potentials midway between those of the film's equilibria with its two neighbouring solids. In rev-vdW-DF2's tests of this slab with Cl, CO and an adatom, a finer k-mesh than the energies' moved an energy of adsorption by up to 0.02 eV (0.9%), a wider cell (where the site was the same) by 0.02 eV (0.9%), and more held layers by 0.02 eV (1.2%), where the percentages are of those energies' mean size.", "method": "Plane-wave PAW DFT in our DFT code. rev-vdW-DF2 made the structures and vibrations, from starts that learned potentials proposed, and r²SCAN+rVV10, optB88-vdW and RPBE are single points on those structures. optB88-vdW is close kin to rev-vdW-DF2, so their agreement shows little, and RPBE has no dispersion, so it binds large fragments too weakly. A star marks what is adsorbed. Each fragment is alone in its cell on a clean face, where a film that grows is crowded and rough. Energies are electronic, with no zero-point energy unless they say so. The slab is Al72Ru54, with its lowest 72 atoms held, in a cell of 1.61 nm² by 27.5 Å, with a dipole correction. Its k-mesh is 2×2 shifted for structures and 3×3 for energies, which are extrapolated from a Gaussian smearing of 0.2 eV. Each energy had a search for lower electronic states. rev-vdW-DF2's also tested for a magnet, and the other methods have spin only where it found one. Wavenumbers are with the slab held still, so by the reduced mass the stretch of a bond to one of its atoms is too low, by up to about half where that atom is much the lighter. Reactants and products are each at their lowest found, and apart, from runs that aren't among those timed here. For a metal complex that any cycle doses, a whole silane, H2, O2, O3 and N2O, that is only among the forms in which it lands from the gas. Atoms count as bonded within 1.22 times the sum of their covalent radii plus 0.1 Å, and hollows of different stacking aren't told apart.", "search": "The learned potential PET-MAD began 18 scans and 40 guesses with the bonds half made, and refined the lowest, which it also tried at 24 other places. Another learned potential climbed from 32 copies of the lowest tops. DFT tried 4 of the lowest paths, and a lower one may exist. Moves between sites and conformers are taken to be faster than the step. One calculator jumped between all these structures, which is the likely cause of any warning on its trajectory's energy.", "known_errors": ["Against 15 barriers of small molecules on Ru, Rh, Ir and NiAl, derived from measurements (three are those of functionals that match molecular beams, one of them RPBE), the mean absolute error was 0.41 eV (46% of the mean size) in rev-vdW-DF2, 0.50 (55%) in r²SCAN+rVV10, 0.35 (39%) in optB88-vdW and 0.16 (18%) in RPBE. On average rev-vdW-DF2 put the 7 from the gas 0.56 eV (77%) too low, the 5 splittings on the surface 0.29 eV (31%) too low and the 3 recombinations 0.28 eV (22%) too high. In rev-vdW-DF2, 29 differences between them of over 0.2 eV (0.87 on average) were 58% off, and 86% had the right sign. So rev-vdW-DF2 missed our pass mark (0.2 eV and 25%, with differences under 50% off and 85% right in sign). RPBE met it. Trends between faces are barely tested. No measured case had a halogen, a precursor or a large ligand, or was on Mo or a silicide.", "In all 26 whole reactions that were checked against tabulated enthalpies (of metal halides, carbonyls and RuO₄), all four methods put the way from the gaseous precursor to the film too far uphill, by a mean 1.6 to 1.9 eV a molecule (47% to 57% of the mean size). Their spread doesn't show this error, and how it's shared among the steps is unknown.", "A random 162 steps were searched again on PET-MAD alone, about three times as hard and from another seed. In rev-vdW-DF2 its top was over 0.1 eV lower (about 14% of a typical barrier) in 24, and that much higher in 11. Only 10 of the lower ones were converged saddles that lead to the products, and those were at most 0.5 eV lower.", "As a test of the program alone, VASP made r²SCAN+rVV10 single points on the same structures for 1099 steps of smaller fragments without spin. Its barriers differed from our DFT code's by a mean 0.004 eV (0.6% of their mean size), and by at most 0.03."], "outcome": "The top is a saddle that was converged on DFT's forces, with a negative curvature along its mode. DFT relaxations from its two sides gave the structures before and after it. Those could stop at 0.05 eV/Å, so either may be a shelf and no true minimum.", "top_above_the_reactants_eV": {"rev-vdW-DF2": 0.13, "r²SCAN+rVV10": 0.28, "optB88-vdW": 0.08, "RPBE": 0.42, "range": "0.34 eV, 149% of their mean size (0.20 eV without RPBE)"}, "reaction_energy_eV": {"rev-vdW-DF2": -0.77, "r²SCAN+rVV10": -0.66, "optB88-vdW": -0.82, "RPBE": -0.79, "range": "0.16 eV, 21% of their mean size (0.16 eV without RPBE)", "signs": "agree"}, "rates": {"about": "By transition-state theory, at kT/h over the highest in free energy of the top and the two sides, with no tunnelling, diffusion or count of equivalent paths. Where two fragments meet, a constant is per site, and is to be multiplied by both coverages. The adsorbate's atoms vibrate harmonically on a rigid slab, with imaginary modes and those under 50 cm⁻¹ raised to that, which understates the entropy of what is loosely bound.", "°C": [200, 300, 400], "forward": {"rev-vdW-DF2_zero_point_change_to_the_top_eV": -0.02, "rev-vdW-DF2_prefactor_over_the_top_at_300_°C_per_s": "2.0e+12", "log10_rate_constant_per_s": {"rev-vdW-DF2": [11.1, 11.3, 11.5], "r²SCAN+rVV10": [9.5, 10.0, 10.4], "optB88-vdW": [11.6, 11.8, 11.9], "RPBE": [8.0, 8.8, 9.3], "range": [3.6, 3.0, 2.6], "range_without_RPBE": [2.1, 1.8, 1.5]}}, "backward": {"rev-vdW-DF2_zero_point_change_to_the_top_eV": 0.0, "rev-vdW-DF2_prefactor_over_the_top_at_300_°C_per_s": "1.4e+12", "log10_rate_constant_per_s": {"rev-vdW-DF2": [2.5, 4.2, 5.4], "r²SCAN+rVV10": [2.1, 3.9, 5.1], "optB88-vdW": [2.6, 4.3, 5.4], "RPBE": [-0.8, 1.5, 3.1], "range": [3.4, 2.8, 2.3], "range_without_RPBE": [0.5, 0.4, 0.3]}}}, "in_rev-vdW-DF2": {"apart": {"Al(C2H5)2*": "Al to 4 Al and 1 Ru; C to 1 Al", "RuCl4*": "Ru to 4 Al; Cl to 1 Al (×4)", "Al(C2H5)2Cl*": "Al to 4 Al and 1 Ru; C to 1 Al; Cl to 1 Al", "RuCl3*": "Ru to 4 Al and 1 Ru; Cl to 1 Al (×3)"}, "along_the_path": {"before": {"eV_against_the_top_on_the_structures_mesh": -0.06, "parting_Ru16–Cl17_Å": 2.45, "forming_Al1–Cl17_Å": 3.23, "bonded": "Al to 4 Al and 1 Ru; C to 1 Al; Ru to 2 Al; Cl to 1 Al (×3); Cl to 2 Al"}, "top": {"eV_against_the_top_on_the_structures_mesh": 0.0, "parting_Ru16–Cl17_Å": 2.73, "forming_Al1–Cl17_Å": 2.63, "bonded": "Al to 4 Al and 1 Ru; C to 1 Al; Ru to 2 Al; Cl to 1 Al (×3); Cl to 2 Al"}, "after": {"eV_against_the_top_on_the_structures_mesh": -0.59, "parting_Ru16–Cl17_Å": 4.05, "forming_Al1–Cl17_Å": 2.28, "bonded": "Al to 4 Al and 1 Ru; C to 1 Al; Ru to 2 Al and 1 Ru; Cl to 1 Al (×4)"}}, "at_the_top": {"bonds_to_the_slab_Å": {"Al1–Ru(s)": [2.54], "Al1–Al(s)": [2.55, 2.78, 2.93, 3.04], "C9–Al(s)": [2.29], "Ru16–Al(s)": [2.45, 2.5], "Cl17–Al(s)": [2.38], "Cl18–Al(s)": [2.48], "Cl19–Al(s)": [2.4], "Cl20–Al(s)": [2.48, 2.84]}, "own_bonds_Å": {"Al1–C2": 1.99, "C2–C5": 1.53, "Al1–C9": 2.14, "C9–C12": 1.53, "Al1–Cl17": 2.63, "Ru16–Cl17": 2.73, "Ru16–Cl18": 2.47, "Ru16–Cl19": 2.44, "Ru16–Cl20": 2.46}, "bader_charge_e": -2.64, "bader_charges_e": {"Al1": 2.02, "C2": -0.66, "C5": 0.04, "C9": -0.83, "C12": 0.03, "Ru16": -0.19, "Cl17": -0.8, "Cl18": -0.69, "Cl19": -0.71, "Cl20": -0.71}, "work_function_eV": {"clean": 3.39, "with_it": 4.03}, "d_band_centre_of_the_bonded_atoms_when_clean_eV": -1.23, "largest_move_of_a_slab_atom_Å": 0.46, "wavenumbers_cm-1": "111i 32 58 69 79 83 86 102 108 120 137 141 148 153 164 172 175 186 192 193 202 208 220 224 236 244 286 327 417 476 573 580 869 897 933 938 986 990 1166 1170 1188 1211 1360 1361 1372 1374 1411 1435 1447 1456 2860 2893 2896 2906 2914 2931 2954 2983 2983 3000", "structure_Å": "Al1 0.00 0.00 1.75; C2 -1.18 -0.64 3.21; H3 -1.28 -1.74 3.11; H4 -2.19 -0.25 2.99; C5 -0.79 -0.28 4.65; H6 -0.70 0.81 4.78; H7 0.18 -0.73 4.93; H8 -1.53 -0.65 5.38; C9 2.00 -0.21 2.48; H10 1.61 0.44 3.28; H11 2.96 0.30 2.26; C12 2.28 -1.61 3.05; H13 1.36 -2.22 3.13; H14 2.73 -1.56 4.05; H15 2.96 -2.19 2.41; Ru16 0.64 5.16 1.97; Cl17 0.13 2.53 2.46; Cl18 0.95 7.58 2.35; Cl19 -1.78 5.04 2.32; Cl20 3.08 5.30 2.29; Ru(s) -0.26 -0.04 -0.78; Al(s) -0.30 -2.34 0.01; Al(s) -0.25 2.25 0.14; Al(s) 2.02 -0.08 0.19; Al(s) -2.52 -0.05 0.04; Al(s) -0.29 6.28 0.00; Al(s) 1.83 4.18 0.00; Al(s) 1.75 8.34 0.13; Al(s) -2.38 4.25 0.13; Al(s) 3.88 6.20 0.13"}}, "notes": ["Whatever has over nine atoms other than H is in a wider cell than the rest. Each energy is taken against its own cell's clean slab."], "doubts": ["Some of these results are doubtful; see the notes after them."], "notes_on_the_results": {"doubts": ["RuCl3* is 0.34 eV higher in rev-vdW-DF2 in the lowest pose found with no bond past the usual limit."]}, "run_times": ["a search for a fragment's poses with the learned potential PET-MAD (141 atoms): 855 s on 16 vCPUs (AMD EPYC).", "a search for a step's saddles with the learned potential PET-MAD (146 atoms): 3,309 s on 16 vCPUs (AMD EPYC).", "rev-vdW-DF2 search for a saddle and its ends in our DFT code, with the learned potential PET-MAD choosing the steps, 2 runs (146 atoms): 2,496 to 9,729 s each on 16 vCPUs (AMD EPYC).", "rev-vdW-DF2 relaxation of a slab in our DFT code (126 atoms): 84 s on 16 vCPUs (AMD EPYC).", "rev-vdW-DF2 single point on a slab in our DFT code, with a search for lower electronic states, 2 runs (126 atoms): 52 to 442 s each on 16 vCPUs (AMD EPYC).", "r²SCAN+rVV10 single point on a slab in our DFT code, with a search for lower electronic states, 2 runs (126 to 146 atoms): 325 to 519 s each on 16 vCPUs (AMD EPYC, Intel Xeon).", "optB88-vdW single point on a slab in our DFT code, with a search for lower electronic states, 2 runs (126 to 146 atoms): 91 to 281 s each on 16 vCPUs (AMD EPYC, Intel Xeon).", "RPBE single point on a slab in our DFT code, with a search for lower electronic states, 2 runs (126 to 146 atoms): 63 to 192 s each on 16 vCPUs (AMD EPYC, Intel Xeon).", "searches for saddles and their ends with a learned potential, and not DFT (146 atoms): 33 s on one shared H100.", "rev-vdW-DF2 single point on a slab in our DFT code, with a search for lower electronic states (146 atoms): 487 s on 32 vCPUs (Intel Xeon).", "rev-vdW-DF2 force constants of an adsorbate by finite differences in our DFT code, 4 runs (146 atoms): 1,693 to 3,410 s each on 16 vCPUs (AMD EPYC, Intel Xeon)."]}